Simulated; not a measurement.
{"formula": "Ti5Fe4Al", "space_group": "P4/mmm", "property": "magnetic ordering temperature, exchange couplings and magnons", "method": {"name": "r²SCAN linear response, with a classical Monte Carlo", "program": "The DFT code and UppASD 6.0.2"}, "notes": ["The spins are turned slightly, with all the electrons free to relax, and the energy is mapped on E = −Σ J e·e over pairs of unit vectors, so a positive J favours parallel spins.", "The Curie–Weiss temperature is much rougher than an ordering temperature, and can have the wrong sign where couplings compete.", "A coupling's neighbours are the number of such pairs that an atom of its first site has, on average.", "An element's sites are numbered as they come in the structure.", "The remaining notes are on the crystal's structure and ground state.", "r²SCAN puts the magnetic metals Cr, Fe and Co too low in energy beside many of their compounds, so one that has been made can seem unstable, most of all where that element is among its competing phases.", "r²SCAN can give a metal moments that are too large, or that the real one lacks, and can choose the wrong order."], "caution": "Some of these results are doubtful; see the notes after them.", "structure": {"cell": {"a": 3.036, "c": 15.182}, "sites": [["Ti", "1a", 0, 0, 0], ["Ti", "2g", 0, 0, 0.1949], ["Ti", "2g", 0, 0, 0.3854], ["Fe", "2h", 0.5, 0.5, 0.0984], ["Fe", "2h", 0.5, 0.5, 0.2976], ["Al", "1d", 0.5, 0.5, 0.5]], "relaxed_in": "r²SCAN", "starting_structure": "a calculated one from the Alexandria database"}, "values": {"curie_temperature_K": 931, "mean_field_temperature_K": 1230, "curie_weiss_temperature_K": 1170, "model_keeps_the_order": true, "magnon_bandwidth_meV": 623, "mean_spins_by_hirshfeld_partitioning_μB": {"Fe1": 1.63, "Fe2": 1.49}, "chief_couplings": [{"pair": "Fe1–Fe1", "distance_Å": 2.99, "neighbours": 1, "J_meV": 30.4}, {"pair": "Fe1–Fe1", "distance_Å": 3.04, "neighbours": 4, "J_meV": 39.9}, {"pair": "Fe1–Fe1", "distance_Å": 6.07, "neighbours": 4, "J_meV": 10.3}, {"pair": "Fe1–Fe2", "distance_Å": 3.02, "neighbours": 1, "J_meV": 31.6}, {"pair": "Fe1–Fe2", "distance_Å": 4.29, "neighbours": 4, "J_meV": 4.4}, {"pair": "Fe1–Fe2", "distance_Å": 6.01, "neighbours": 1, "J_meV": 11.8}, {"pair": "Fe2–Fe2", "distance_Å": 3.04, "neighbours": 4, "J_meV": 31.9}, {"pair": "Fe2–Fe2", "distance_Å": 6.85, "neighbours": 4, "J_meV": 0.7}]}, "ground_state": {"method": "r²SCAN", "program": "dft", "energy_above_hull_meV_per_atom": 19, "magnetic_order": "ferrimagnetic", "kind_of_order_is_decided_in_this_method": false}, "notes_on_the_results": {"notes": ["In this calculation it is a metal. The moments on Ti1 (1.10 μB), Ti2 (1.03 μB) and Ti3 (0.58 μB) count as induced, and not as spins. Induced moments are by Hirshfeld's partitioning. The spins of Fe1 and Fe2 are given the atoms' own moments, by Hirshfeld's partitioning, since the DFT code's figure for the moment that turns with each is much smaller, or of the other sign. The magnons depend on that choice, and are rough.", "All of one atom's couplings add up to: Fe1 +355, Fe2 +241 meV. The model fades them out between 12 and 24 Å, and each sum is of the faded ones, though the chief couplings are given whole.", "In the model this order is stable against every small turn, so no spiral, canting or other order lies lower.", "The magnons are from linear spin-wave theory without anisotropy, and the stiffness D of ħω = Dq² is 2400 meV Å², the geometric mean of three principal values that run from 700 to 4400. That is an exchange stiffness A of 13 pJ/m. The stiffness is for the crystal's own net moment, which is 0.30 times the sum of the model's spins. With the two so far apart, neither stiffness is given as a value. The higher magnons would be broadened by the electrons' spin flips.", "The response is on a k-mesh of 648 points, with a smearing of 0.1 eV.", "A metal's distant couplings converge slowly. In our test on 142 metals of up to 16 atoms, by the force theorem, a k-mesh 1.5 times as fine, with the couplings faded out by 36 Å, changed the mean-field temperature by a median 1%. It changed those stiffnesses and magnon speeds that we would give as values by a median 3%, and one in ten by over 14%, and it reversed the order's stability against small turns in 9 of the metals.", "The remaining notes are on the crystal's structure and ground state.", "The magnetic order is undecided, since the lowest states are too close to rank with confidence."]}, "run_times": {"this_property": ["r²SCAN single point (10 atoms, 98 k-points, spin-polarised, light settings): 16 s on 4 vCPUs (Intel Xeon).", "r²SCAN single point with exchange couplings (10 atoms, 648 k-points, spin-polarised): 7.9 min on 8 vCPUs (Intel Xeon).", "UppASD, classical Heisenberg Monte Carlo temperature scan with the model's ground state and spin waves (4 spins and 3,370 couplings per cell, supercells of some thousands of spins): 17 min on 4 vCPUs (AMD EPYC).", "Together these used 2.2 vCPU-hours."]}}